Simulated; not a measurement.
{"film": "amorphous InGaZnO₄ (cooled at 270 K/ps)", "defect": "an oxygen vacancy", "method": "Plane-wave PAW DFT in VASP 6.6.1, with the potentials In_d, Ga_d_GW, Zn, O and H, at 450 eV, in a periodic amorphous cell of about 72 metal atoms, made self-consistent at the one k-point (¼, ¼, ¼). Each run begins with a rough one in PBEsol, which in a charged cell gives a BRMIX warning, as it starts from neutral atoms. Every run is a single point at a structure that r²SCAN relaxed in our DFT code, in a cell that a learned potential had quenched. A defect's structure is a minimum from a search about one site. It needn't be the lowest there, nor its charge the stable one. The cell has one defect for about 100 O, and a uniform background cancels any charge. Its O are matched to the perfect film's by the least movement, which also names any vacant site, and a distance from the defect is from the nearest of that site and its H. r²SCAN and LAK are meta-GGAs, and HSE06 is a screened hybrid. A shift is a core electron's binding energy, as XPS sees it, less its element's mean in the perfect cell. An initial-state shift has no hole, and is that of the depth of r²SCAN's 1s level, for the metals too. A shift with the hole comes from the cost in total energy of taking an electron from one atom's O 1s, In 3d, Ga 2p or Zn 2p shell and out of the cell, while the valence electrons relax, without spin, and the atoms and the other core electrons are held. That cost less the 1s level's depth is set against its mean over eight O, or two atoms of that metal, drawn at random from the perfect cell, and the difference is added to the initial-state shift. A defect's cell is aligned with the perfect one on the levels of the half of the atoms that lie furthest from the defect. The atoms described are any hydroxyl's O, the nearest metal to any H on metal and, where electrons are trapped, the nearby metal or pair of metals whose spheres gain most s electrons in r²SCAN. Beside an H, those must also match the metals that hold the electrons in our DFT code. If that leaves no O or no metal, the most changed one is added, which is that within 4 Å whose 1s level the defect moves most, up or down. In, Ga and Zn count as bonded to O within 2.65, 2.35 and 2.5 Å, and to H within 2.45, 2.2 and 2.25, and H to O within 1.3.", "film's_making": "The film is modelled by 8 cubic, periodic and stoichiometric cells of 168 atoms, with no surface and no hydrogen of their own. A learned potential cooled each from a melt, at 270 K/ps from 1,900 to 700 K, at no pressure. r²SCAN relaxed the cells to zero pressure, though a cube keeps a shear stress of about 1 GPa, and aged them: it put a vacancy (neutral, and +2) or a proton at each O, or a hydride beside each metal atom, relaxed, undid that and relaxed again, and kept any form that was over 0.04 eV lower with no O–O or metal–metal bond. A wider search can still find lower ones. A sputtered or ALD film isn't made so, and its structure may differ.", "known_errors": "An initial-state shift can have the wrong sign beside a defect: in our first 450 or so defects, r²SCAN's hole added 0.4 to 1.0 eV at a hydroxyl, and took 0.3 to 1.0 eV from a metal with trapped electrons, 0.2 ± 0.1 from a hydride's metal and 0.1 ± 0.2 from an O beside a vacancy. Beside a charged defect that was alone, with no free carriers, the shifts would be roughly 0.2 eV higher for each positive charge and lower for each negative one, which can be 100% of them, and that isn't added. The few drawn atoms leave the zero of the shifts with a hole unsure by about 0.04 eV, or 8% of a shift of 0.5 eV. In five defects' cells, a cutoff of 600 eV or four k-points moved r²SCAN's shifts by at most 0.01 eV, or 2% of their mean size. Between gases, such shifts were within about 5% of those of PySCF with all electrons, though each metal had only two or three gases. No larger cell was tried, and no second code has repeated a film.", "lab_check": "Against hydroxyls' measured O 1s shifts in eight crystalline hydroxides and oxyhydroxides, r²SCAN's were 14% (0.16 eV) off on average, mostly too small, which passes our bar of 25%. LAK's and HSE06's were 12% off. In amorphous InGaZnO₄, ZnGa₂O₄ and ZnAl₂O₄, seven separations of O 1s from a metal's line, less the same in that metal's own oxide, were 92% (0.23 eV) off in r²SCAN, which misses that bar, though the sources themselves scatter by 0.1 to 0.3 eV. The shifts of metal–metal bonds in GaSe and InSe had the right sign and were 33% too small, but are too few for a test. No shift at a vacancy or a hydride was checked.", "series": "XPS shifts: oxygen vacancies in amorphous InGaZnO₄ (cooled at 270 K/ps)", "cell": {"name": "cell 6, site 118", "atoms_with_no_defect": "In24 Ga24 Zn24 O96", "side_Å": 12.91, "film's_density_g/cm³": 5.75}, "charge": "+2", "metals_about_the_vacant_site_in_the_perfect_film": "InZn3", "atoms_within_4_Å_of_the_defect_or_described_below,_by_their_numbers_in_this_cell,_xyz_in_Å": "the vacant site: 0.00 0.00 0.00; Zn 70: 0.55 -1.14 1.46; Zn 61: -1.59 1.14 -0.71; O 114: -0.07 1.06 -1.84; O 79: -0.37 -2.21 0.15; O 82: -2.17 0.58 1.15; In 10: 1.36 -0.42 -2.15; Zn 66: -1.46 -2.01 -1.54; O 75: 2.28 -1.70 -0.81; O 90: 0.23 -0.05 2.95; O 112: -2.65 -0.56 -1.35; O 119: 2.85 0.71 1.36; Ga 27: -1.43 0.78 2.82; O 84: 2.81 1.03 -1.52; Ga 40: 2.75 1.96 0.04; O 127: 0.05 -2.04 -2.76; O 88: 1.97 -2.23 2.08; O 137: 1.62 3.15 0.94; O 146: -2.22 2.98 -0.66; In 23: 1.04 -3.50 -1.03; O 126: -0.97 2.57 2.69; In 5: 3.50 -1.28 0.98; In 19: -3.79 -0.61 0.51; In 16: -1.77 -3.30 1.29", "about_this_form": ["The film doesn't go back once this defect is undone, so its changes include a lasting rearrangement."], "atoms": [{"line": "O 1s of atom 79", "is": "the most changed O within 4 Å", "neighbours_(and_how_many_O_each_metal_has)": "Zn at 1.93 Å (3 O), Zn at 2.02 Å (4 O), In at 2.10 Å (5 O), In at 2.25 Å (6 O)", "from_the_defect_Å": 2.25, "in_the_perfect_film": "Zn at 1.96 Å (4 O), In at 2.10 Å (4 O), In at 2.24 Å (6 O), In at 2.37 Å (6 O)", "moved_from_there_Å": 0.71, "initial-state_shift_in_r²SCAN_eV": 0.56, "of_which_the_change_from_the_perfect_film_eV": 0.67, "shift_with_the_hole_eV": {"r²SCAN": 0.37, "LAK": 0.39, "HSE06": 0.39}}, {"line": "Zn 2p of atom 70", "is": "the most changed metal within 4 Å", "neighbours": "O at 1.87, 1.90 and 1.93 Å; nearest metal In at 2.99 Å", "from_the_defect_Å": 1.94, "in_the_perfect_film": "O at 1.93, 1.93, 1.96 and 2.12 Å; nearest metal In at 2.86 Å", "moved_from_there_Å": 0.69, "initial-state_shift_in_r²SCAN_eV": 0.62, "of_which_the_change_from_the_perfect_film_eV": 0.81, "shift_with_the_hole_eV": {"r²SCAN": 0.43, "LAK": 0.46, "HSE06": 0.48}}], "other_atoms_within_4_Å": {"columns": "the atom (and its neighbours), its distance from the defect in Å, its initial-state shift in r²SCAN, and the change in that from the perfect film, in eV", "rows": ["Zn 61 (4 O, was 3 O) 2.08 0.02 -0.68", "O 114 (In2Zn) 2.13 -0.03 0.46", "O 82 (InGaZn, was In2Ga) 2.52 -0.04 -0.26", "In 10 (5 O, was 6 O) 2.58 -0.27 0.10", "Zn 66 (4 O) 2.92 0.38 0.04", "O 75 (In3Zn) 2.95 -0.12 0.05", "O 90 (InGaZn, was In2GaZn) 2.96 0.09 -0.05", "O 112 (InGaZn2) 3.03 0.47 -0.38", "O 119 (In2Ga, was In2GaZn) 3.24 -0.50 -0.43", "Ga 27 (4 O) 3.26 0.03 -0.35", "O 84 (InGa2) 3.35 -0.59 -0.39", "Ga 40 (4 O) 3.38 -0.53 -0.44", "O 127 (In3Zn) 3.43 0.24 0.17", "O 88 (In2Zn2) 3.63 -0.80 -0.27", "O 137 (In2Ga) 3.67 -0.51 -0.36", "O 146 (In3Zn) 3.77 -0.17 -0.60", "In 23 (6 O) 3.79 -0.06 0.27", "O 126 (In2Ga, was In3Ga) 3.84 0.04 -0.34", "In 5 (6 O) 3.86 -0.92 -0.26", "In 19 (6 O) 3.87 -0.22 -0.35", "In 16 (5 O, was 4 O) 3.96 0.33 0.13"]}, "initial-state_shifts_in_r²SCAN_of_the_cell's_95_O": {"mean_change_from_the_perfect_film_of_the_13_within_4_Å_eV": -0.13, "greatest_eV": {"here": 0.95, "at_the_same_sites_in_the_perfect_film": 0.85}, "number_over_+0.8_eV": {"here": 1, "at_the_same_sites_in_the_perfect_film": 1}}, "rough_addition_to_the_shifts_beside_the_defect_if_it_were_alone,_with_no_background_or_free_carriers,_as_a_point_charge_in_the_film's_calculated_static_permittivity_eV": 0.42, "mean_seconds_for_one_hole_on_16_vCPUs,_with_the_last_two_starting_from_r²SCAN's_orbitals": {"the start in PBEsol": 295, "r²SCAN": 496, "LAK": 612, "HSE06": 3012}, "run_times": ["r²SCAN ground state, with core levels and field gradients, in VASP, 2 runs (167 to 168 atoms): 670 to 1,153 s each on 16 vCPUs (AMD EPYC, Intel Xeon).", "single points with a core hole in r²SCAN, then LAK, then HSE06, in VASP, 2 runs (167 atoms): 4,396 to 4,437 s each on 16 vCPUs (AMD EPYC).", "LAK ground state, with core levels and field gradients, in VASP (167 atoms): 903 s on 16 vCPUs (AMD EPYC).", "HSE06 ground state, with core levels and field gradients, in VASP (167 atoms): 2,638 s on 16 vCPUs (Intel Xeon)."]}